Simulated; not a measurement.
{"formula": "Na2Li(NH2)3", "space_group": "P4_2/m", "property": "point defect", "of": {"defect": "N vacancy", "site": ["N", "8k", 0.2015, 0.7236, 0.3389]}, "method": {"name": "DD-RSH-CAM supercell at one k-point, with the atoms held where r²SCAN left them after a search in PBEsol, and corrected for its size", "program": "VASP 6.6.1, with our DFT code for the band gap and the permittivities, and pydefect 0.10.1 for the correction", "known_error": "Seven anion vacancies' levels were 0.2 eV from measured ones on average."}, "notes": ["A shallow level's depth isn't the hybrid's own, since the model takes its mass and permittivity from the study in r²SCAN.", "The remaining notes are on the crystal's structure and ground state.", "The gap in r²SCAN is typically 20 to 30% too narrow, by our tests."], "caution": "Some of these results are doubtful; see the notes after them.", "values": {"host_band_gap_eV": 6.19, "stable_charges": [1, 0], "further_charges_may_be_stable": true, "transition_levels": [{"charges": "+1/0", "above_valence_band_eV": 6.17, "below_conduction_band_eV": 0.03, "kind": "shallow donor"}]}, "structure": {"cell": {"a": 6.2, "c": 10.866}, "sites": [["Na", "2a", 0, 0, 0], ["Na", "2f", 0.5, 0.5, 0.25], ["Na", "4i", 0, 0.5, 0.1425], ["Li", "4j", 0.3578, 0.3473, 0], ["N", "4j", 0.2742, 0.6607, 0], ["N", "8k", 0.2015, 0.7236, 0.3389], ["H", "8k", 0.0557, 0.6554, 0.3586], ["H", "8k", 0.1652, 0.1627, 0.2266], ["H", "8k", 0.2432, 0.3082, 0.4263]], "relaxed_in": "r²SCAN", "starting_structure": "a calculated one from the Materials Project"}, "ground_state": {"method": "r²SCAN", "program": "our DFT code", "energy_above_hull_meV_per_atom": 0, "magnetic_order": "none"}, "notes_on_the_results": {"notes": ["Charges from +3 to +1 were calculated, in a supercell of 96 atoms whose images lie 8.8 Å apart. There, at one mean-value k-point, away from Γ, VASP relaxed seven defect structures with PBEsol, and then, with r²SCAN, the best at each charge that the defect held. A relaxation stops, often at its first step in the second functional, once it is predicted to gain under 4 meV more in the first or 8 meV in the second, and that gain is counted. One that runs out of steps may have up to 50 meV left. The size correction (after Kumagai and Oba) uses a static permittivity of 14.7 to 16.1 by axis. Of two sites it is on the one that is lowest at a charge of +3, by 0.21 eV in PBEsol. Its other charges were started only there, and on another site its levels may differ.", "VASP then ran DD-RSH-CAM on one of the defect's structures and on the perfect cell, with the atoms held. Those are the states that were stable in r²SCAN or might become so, and the hybrid hasn't tested any other charge. The valence-band top is the perfect cell's highest level, moved by r²SCAN's step from its k-point to the true top, and the gap of 6.2 eV is DD-RSH-CAM's by our DFT code. DD-RSH-CAM's share of exact exchange falls from 100% at short range to 38% at long range, which is the inverse of the crystal's electronic permittivity, and is half way between at 0.4 Å.", "As the Fermi level rises through the gap, the defect's charge seems to go from +1 to 0. (+1/0) is shallow: no supercell had that charge, and a hydrogen-like model with a calculated band mass of 0.47 free-electron masses binds it by roughly 0.026 eV. No negative state was found to be stable in the gap.", "Counting from the valence-band top, the study from r²SCAN's energies, in HSE06's gap of 4.0 eV, has (+1/0) shallow, about 0.026 eV from the conduction-band bottom by a hydrogen-like model.", "At a charge of +1, its 2 nearest H (at first 1.02 Å away) move about 0.55 Å inwards.", "No run was made at a charge of 0, so a deeper state there isn't ruled out. No run was made at a negative charge, since the search stops where PBEsol shows no level of the defect's own for more electrons, so such a state isn't ruled out.", "The study in r²SCAN has these doubts, which the hybrid hasn't tested. A separate search, for the crystal's doping limits, found this defect lower, with a formation energy at the valence-band top of 4.41 eV at a charge of −1, though perhaps on another site. So a stable charge or a level may be missing or wrong here."]}, "run_times": {"this_property": ["Our DFT code, r²SCAN DFPT permittivity and Born charges with their ground state (48 atoms, 36 k-points, further k-points of its own for the field's response): 22 s on 16 vCPUs (Intel Xeon).", "Our DFT code, RPA@r²SCAN dielectric matrix at one q-point with its ground state (48 atoms, 2 k-points, 1,742 empty bands, 150 eV screening cutoff): 1.9 min on 16 vCPUs (Intel Xeon).", "Our DFT code, DD-RSH-CAM single point (48 atoms, 18 k-points): 97 s on 16 vCPUs (Intel Xeon).", "Our DFT code, DD-RSH-CAM's screened stand-in single point with band energies (48 atoms, 18 k-points, bands at 1 k-point): 1.8 min on 16 vCPUs (Intel Xeon).", "Our DFT code, r²SCAN single point (48 atoms, 36 k-points): 14 s on 4 vCPUs (Intel Xeon).", "Our DFT code, HSE06 single point with band energies (48 atoms, 18 k-points, bands at 1 k-point): 89 s on 16 vCPUs (Intel Xeon).", "Our DFT code, r²SCAN single point with band energies (48 atoms, 75 k-points, bands at 4 k-points): 7 s on 16 vCPUs (Intel Xeon).", "Our DFT code, r²SCAN DFPT Γ-point phonons, permittivity and Born charges with their ground state (48 atoms, 36 k-points, further k-points of its own for the field's response): 76 s on 16 vCPUs (AMD EPYC).", "pydefect, finite-size charge corrections, 9 runs: 2 to 3 s each on 4 vCPUs, summing to 23 s.", "Its runs, timed or not, include those on the perfect crystal, and the semilocal search for the defect's structures."]}}